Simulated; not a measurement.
{"formula": "Ca3MoO6", "space_group": "P2_1/c", "property": "large polarons", "method": {"name": "r²SCAN, by Fröhlich's model and Feynman's solution of it, from the band masses, the Born charges and the vibrations at Γ", "program": "dft", "known_error": "In our tests on six simple semiconductors and halides, the electrons' coupling lay within 20% of the value that follows from measurements in five (listed by Devreese, arXiv:cond-mat/0004497) and was half of it in CuCl (whose measured phonon we took from memory), and holes, edges of d or f bands and compounds of Pb, Bi or Po weren't tested."}, "notes": ["Masses are in electron masses, at the polar phonons' energy from each band edge, and α is the Fröhlich coupling. The model leaves out short-range forces, which can trap a carrier whatever its α.", "Here k is in the reciprocal vectors of the cell that is given.", "The remaining notes are on the crystal's structure and ground state.", "The gap in r²SCAN is typically 20 to 30% too narrow, by our tests."], "caution": "The crystal's structure or ground state is in some doubt; see the notes after the results.", "structure": {"cell": {"a": 5.513, "b": 5.811, "c": 9.677, "beta": 124.51}, "sites": [["Ca", "2a", 0, 0, 0], ["Ca", "4e", 0.2262, 0.0601, 0.7433], ["Mo", "2d", 0.5, 0, 0.5], ["O", "4e", 0.1657, 0.1753, 0.4492], ["O", "4e", 0.2607, 0.725, 0.4279], ["O", "4e", 0.3914, 0.054, 0.2753]], "relaxed_in": "r²SCAN", "starting_structure": "a calculated one from the Alexandria database"}, "values": {"electron_frohlich_coupling": 3.26, "electron_polaron_binding_meV": 234, "electron_polaron_mass_m_e": 3.0, "hole_frohlich_coupling": 6.68, "hole_polaron_binding_meV": null, "hole_polaron_mass_m_e": null, "mean_longitudinal_polar_phonon_meV": 69}, "ground_state": {"method": "r²SCAN", "program": "dft", "energy_above_hull_meV_per_atom": 8, "magnetic_order": "none"}, "notes_on_the_results": {"notes": ["ε∞ is 4.40 and ε₀ is 29.1, and 1/ε∞ − 1/ε₀, as a mean over directions, is 0.192. The longitudinal polar modes that screen most lie between 33 and 93 meV.", "Electrons, at Γ: the conductivity mass is 1.4, and α uses ⟨√m⟩² = 1.3. Summed over the polar modes, α is 3.26, and with a mean phonon of 69 meV the length √(ħ/2mω) is 6.4 Å. The polaron is bound by 234 meV, and its mass is 3.0. Another valley at the zone-boundary point k = (0.5, 0.5, −0.5), 0.07 eV further from the gap, is left out.", "Holes, at the zone-boundary point k = (0.5, 0, 0): the conductivity mass is 5.9, and α uses ⟨√m⟩² = 6.0. Summed over the polar modes, α is 6.68, and with a mean phonon of 70 meV the length √(ħ/2mω) is 3.0 Å. The polaron is bound by 535 meV, and its mass is 120. With the band's anisotropy, the coupling adds to the polaron's mass, to first order, as α = 9.27 would in a round band. By direction and band, the masses run from about 2.0 to 20 or more, so one mass stands for them only roughly. The polaron's binding and mass count as no value, since so strongly coupled a carrier may well trap itself and hop, which a large polaron's model doesn't describe. Many carriers would lie further from the edge than the band was followed, so the conductivity mass and the polaron's mass are rough. At 0.79 Å⁻¹ from this edge the band is still within 0.05 eV of it, so these carriers' values are rough.", "Each band within 0.12 eV of an edge is calculated out to 0.4 Å⁻¹ from it, and interpolated smoothly between the calculated directions. The conductivity mass is from the carriers' mean squared speed in those bands, by Boltzmann's weights. Their kT is set to two fifths of the phonons' energy, so that a parabolic band's current would be carried at that energy.", "For the coupling and the range of masses, a band is taken as a parabola in each direction, which understates α and the polaron's mass where it flattens further out. Where it doesn't reach the phonons' energy, the parabola is fitted where it comes nearest to that, and is rough. In the coupling, a split-off band counts by its Boltzmann factor at 300 K, or is left out if it's over 0.04 eV away and flat in some direction. A polaron's mass is the conductivity mass times the factor that Feynman's whole solution gives for the ellipsoid that best fits its band.", "The remaining notes are on the crystal's structure and ground state.", "The crystal lies 8 meV per atom above another structure of this formula, one from Alexandria in space group R-3."]}, "run_times": {"this_property": ["r²SCAN DFPT Γ-point phonons, permittivity and Born charges with their ground state (20 atoms, 36 k-points, further k-points of its own for the field's response): 82 s on 16 vCPUs (AMD EPYC).", "r²SCAN single point with band energies, 2 runs (20 atoms, 36 k-points, bands at 105 k-points): 14 to 20 s each on 16 vCPUs (AMD EPYC).", "r²SCAN single point with band energies, 8 runs (20 atoms, 36 k-points): from 10 s (bands at 5 k-points) to 45 s (bands at 15 k-points) on 4 vCPUs, summing to 2.4 min.", "Together these used 41 vCPU-minutes."]}}